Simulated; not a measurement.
{"formula": "Si3N4", "space_group": "P6_3/m", "property": "point defect", "of": {"defect": "Ge on Si's site"}, "method": {"name": "HSE06 supercell at one k-point, with the atoms relaxed from where r²SCAN left them after a search in PBEsol, and corrected for its size, with r²SCAN's changes of energy in a larger supercell of 168 atoms", "program": "VASP 6.6.1, with our DFT code for the band gap and the permittivities, and pydefect 0.10.1 for the correction", "known_error": "This sort of defect wasn't checked systematically, but donors' levels deeper than 0.1 eV were 0.3 eV from measured ones on average, and anion vacancies' 0.5 eV; those tests had no larger supercell and no relaxation in the hybrid. This method failed a later check on impurities of many sorts, though it would have passed without the cases in Ge. It missed 11 of 52 measured levels, and we allowed at most a fifth. With each missed one put at a band edge, it was off by 17% of the gap on average, and a guess of mid-gap by 24%. That leaves out 54 more, which it hadn't settled or hadn't been run for. Of the 33 in hosts other than Ge it missed 2, and was off by 9%, against that guess's 24%."}, "notes": ["An electron that might trap itself beside it wasn't sought. Only the nearest neighbours are listed, so longer bonds may be left out.", "The remaining notes are on the crystal's structure and ground state.", "The gap in r²SCAN is typically 20 to 30% too narrow, by our tests."], "caution": "Some of these results are doubtful; see the notes after them.", "structure": {"cell": {"a": 7.606, "c": 2.906}, "sites": [["Si", "6h", 0.1755, 0.4061, 0.25], ["N", "2c", "1/3", "2/3", 0.25], ["N", "6h", 0.3303, 0.2991, 0.25]], "relaxed_in": "r²SCAN", "starting_structure": "a measured one from the Crystallography Open Database"}, "values": {"host_band_gap_eV": 5.77, "stable_charges": [0, -2], "transition_levels": [{"charges": "0/-2", "above_valence_band_eV": 4.73, "below_conduction_band_eV": 1.04}]}, "ground_state": {"method": "r²SCAN", "program": "our DFT code", "energy_above_hull_meV_per_atom": 0, "magnetic_order": "none"}, "notes_on_the_results": {"notes": ["Charges from +2 to −2 were calculated, in a supercell of 84 atoms whose images lie 9.6 Å apart. There, at one mean-value k-point, away from Γ, VASP relaxed 26 defect structures with PBEsol, and then, with r²SCAN, the best at each charge that the defect held. A relaxation stops, often at its first step in the second functional, once it is predicted to gain under 4 meV more in the first or 8 meV in the second, and that gain is counted. One that runs out of steps may have up to 50 meV left. The size correction (after Kumagai and Oba) uses a static permittivity of 7.7.", "VASP then relaxed the perfect cell and five of the defect's structures in HSE06, on the same lattice. The perfect cell's atoms hardly moved. The valence-band top is the perfect cell's highest level, moved by r²SCAN's step from its k-point to the true top, and the gap of 5.8 eV is HSE06's by our DFT code.", "With r²SCAN, VASP also relaxed the states that are stable or nearly so in a larger supercell, of 168 atoms whose images lie 13.2 Å apart, and corrected them likewise. That changed their energies by 0.00 eV at 0, −0.03 eV at −1 and +0.04 eV at −2. HSE06 wasn't run in that cell, and its energies at those charges are given the same changes.", "As the Fermi level rises through the gap, the defect's charge goes from 0 to −2. (0/−2) lies 4.73 eV above the valence-band top and 1.04 eV below the conduction-band bottom. It takes more than one electron at once (negative U), and there the charge −1 lies 0.89 eV higher. No positive state was found to be stable in the gap.", "Counting from the valence-band top, the study from r²SCAN's energies, in the same gap, has (0/−2) at 4.67 eV.", "At a charge of 0, it has 4 N at 1.83 Å, where Si had 4 N at 1.73 Å. At a charge of −2, it has 3 N at 1.95 to 2.01 Å, where Si had 4 N at 1.73 Å (of which 1 N is now 3.47 Å away), and lies 1.7 Å off the site.", "The defect's own relaxation in HSE06 gained 0.02 eV at +2, 0.02 eV at +1, 0.00 eV at 0, 0.01 eV at −1 and 0.01 eV at −2.", "HSE06 often makes so wide a gap too narrow, by a few tenths of an eV or, in the widest, by over 2 eV, so levels may lie further from one edge or both than is given, and one just inside the true gap may be missed.", "The functionals r²SCAN, HSE06 and DD-RSH-CAM agree that this defect can turn negative (an acceptor level), and that it is stable at a charge of 0 and −2. A level counts here however deep it is, and needn't dope the crystal. The one level that can be compared is (0/−2): r²SCAN, HSE06 and DD-RSH-CAM put it 81%, 82% and 81% of the way up their gaps, and differ by 1% of the gap. These results aren't independent: each hybrid starts from r²SCAN's structures and spins and tries no other charge, and r²SCAN takes HSE06's band edges.", "Across a series of dopants on Si's site in this crystal, r²SCAN, HSE06 and DD-RSH-CAM mostly agree on the trend of the levels that all three give as values. Among 17 dopants, 121 pairs of those levels have the same charges and lie at least 5% of the gap apart in some functional, and all three put 120 of these pairs in the same order. That leaves out any level that one of them doesn't settle, on which they may agree less. On whether a dopant can turn positive, negative, both or neither anywhere in the gap, they agree for 11 of the 12 whose stable charges all three give."]}, "run_times": {"this_property": ["Our DFT code, r²SCAN single point (14 atoms, 72 k-points): 5 s on 4 vCPUs (AMD EPYC).", "Our DFT code, HSE06 single point with band energies (14 atoms, 63 k-points, bands at 6 k-points): 34 s on 16 vCPUs (AMD EPYC).", "Our DFT code, r²SCAN single point with band energies (14 atoms, 160 k-points, bands at 4 k-points): 6 s on 4 vCPUs (AMD EPYC).", "Our DFT code, r²SCAN DFPT Γ-point phonons, permittivity and Born charges with their ground state (14 atoms, 72 k-points, further k-points of its own for the field's response): 18 s on 16 vCPUs (AMD EPYC).", "pydefect, finite-size charge corrections, 35 runs: 2 to 5 s each on 4 vCPUs (AMD EPYC), summing to 1.7 min.", "Its runs, timed or not, include those on the perfect crystal, and the semilocal search for the defect's structures."]}}